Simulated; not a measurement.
{"formula": "TlCr2HfO8", "space_group": "P2/c", "property": "orbital make-up of the electronic states", "method": {"name": "r²SCAN+U (U = 1 eV on Cr), with Löwdin's projections of the states", "program": "our DFT code", "known_error": "In our tests on eleven compounds of Cr to Ni, VASP's U, which acts on other orbitals than our DFT code's, gave the d states 1 to 9 points more of the valence edge, in one made the lowest empty state another band's, and moved the d states' centre up by up to 0.4 eV and the anion's p down by up to 0.6 in the five where those were compared, while another choice of orbitals often changes a share by 10 to 60% of itself."}, "notes": ["Our DFT code projects the states on free atoms' orbitals, made orthogonal by Löwdin's method, and our own script averages over energy, so counts and shares are approximate.", "A shell's centre is the mean energy of the middle 80% of its filled states, over all its element's atoms, and its marks are the means around their 10% and 90% points. Its count includes its share of the bonds, so a formally empty shell has one too.", "What a shell has below the lowest energy that is counted, as in the 2s bands of N, O and F, is left out, so its count can be short.", "Energies are from the Fermi level, and states are counted down to −12 eV, or −17 for Tl 6s. A shell may have gaps between its marks, so its centre is a mean and needn't be a level. Weight in a distant band can pull a mark far out, and the centre too.", "The U lowers the filled states of the shell that it acts on and raises the empty ones, so these figures depend on its size.", "Densities of states are of both spins, and are converged to about 5%, except beside narrow peaks and in dips. Those at the Fermi level are averaged over about 0.1 eV, so beside a steep edge they take in its tail.", "The rest of the states lies in shells that aren't named, such as most elements' outer s, or in no orbital, as between the atoms. Most metals' empty p shells aren't projected on, so their neighbours' counts and shares take in part of that weight.", "These states are calculated without spin–orbit coupling, which would split Hf 5d and Tl 6p.", "The remaining notes are on the crystal's structure and ground state.", "r²SCAN+U can choose the wrong magnetic order, or give one to a crystal that really has none."], "caution": "The crystal's structure or ground state is in some doubt; see the notes after the results.", "values": {"filled_shells": {"Tl 6s": {"electrons_per_atom": 1.9, "centre_eV": -4.16, "lower_mark_eV": -6.6, "upper_mark_eV": -2.5}, "Tl 6p": {"electrons_per_atom": 0.4, "centre_eV": -4.87, "lower_mark_eV": -6.2, "upper_mark_eV": -2.7}, "Cr 3d": {"electrons_per_atom": 3.9, "centre_eV": -5.73, "lower_mark_eV": -6.8, "upper_mark_eV": -2.9}, "Hf 5d": {"electrons_per_atom": 1.7, "centre_eV": -5.52, "lower_mark_eV": -6.9, "upper_mark_eV": -2.8}, "O 2p": {"electrons_per_atom": 4.7, "centre_eV": -4.52, "lower_mark_eV": -6.6, "upper_mark_eV": -2.8}}, "states_at_the_fermi_level_per_eV_per_atom": 0.075, "mean_states_per_eV_per_atom_in_ranges_from_the_fermi_level": {"−1.5 to 0 eV": 0.056, "−0.3 to 0 eV": 0.22, "0 to 0.3 eV": 0.3, "0 to 1.5 eV": 0.33}, "shares_at_the_fermi_level_percent": {"Cr 3d": 49, "O 2p": 41, "Hf 5d": 3, "Tl 6p": 2, "the rest": 4}, "states_at_the_fermi_level_per_eV_per_atom_of_its_element": {"Tl 6s": 0.001, "Tl 6p": 0.019, "Cr 3d": 0.22, "Hf 5d": 0.03, "O 2p": 0.047}}, "structure": {"cell": {"a": 7.87, "b": 5.654, "c": 9.234, "beta": 92.95}, "sites": [["Tl", "2e", 0, 0.2304, 0.25], ["Cr", "4g", 0.2791, 0.2547, 0.8895], ["Hf", "2f", 0.5, 0.2456, 0.25], ["O", "4g", 0.0849, 0.2424, 0.9316], ["O", "4g", 0.3176, 0.4985, 0.7913], ["O", "4g", 0.3216, 0.006, 0.7941], ["O", "4g", 0.4113, 0.2521, 0.0377]], "relaxed_in": "r²SCAN+U (U = 1 eV on Cr)", "starting_structure": "a calculated one from the Alexandria database"}, "ground_state": {"method": "r²SCAN+U", "program": "our DFT code", "energy_above_hull_meV_per_atom": 77, "magnetic_order": "ferromagnetic", "kind_of_order_is_decided_in_this_method": false}, "notes_on_the_results": {"notes": ["Within 1.5 eV of the Fermi level the density of states, per eV and atom and averaged over about 0.1 eV, is highest (0.43) at +0.30 eV. It stays above half of that from +0.08 to +0.93 eV. Unaveraged, it is under 0.002, as in a gap or a very light band, from about −2.38 to −0.48 eV.", "The remaining notes are on the crystal's structure and ground state.", "The crystal's relaxation began in space group C2/m with 12 atoms in the primitive cell, and didn't keep that symmetry.", "The magnetic order is undecided, since an order that lay near or below parallel spins in rougher runs has no final run on this structure.", "The electrons with a U may settle in several states, and this is the lowest that a search found in this cell.", "The crystal comes out as a metal with its U, which suits insulators: a U favours moments, and an order of charges or orbitals that would open a gap can be missed."]}, "run_times": {"this_property": ["Our DFT code, r²SCAN+U single point with density of states (48 atoms, 80 k-points, 378-point k-mesh for the density of states, spin-polarised): 9.4 min on 16 vCPUs (AMD EPYC)."]}}